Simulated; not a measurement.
{"material": "amorphous Ge₃₁As₁₃Te₄₄Se₁₂", "family": "selector and phase-change alloys", "design": {"base": "Te", "second": "Se", "second_percent": 12, "third": "Ge", "third_percent": 31, "fourth": "As", "fourth_percent": 13}, "nominal_atomic_percent": {"As": 13.0, "Ge": 31.0, "Se": 12.0, "Te": 44.0}, "method": "One cell of this glass, which learned potentials quenched from the melt and DFT then relaxed. One cell's values scatter about the glass's. The melts were cooled under a load, which was chosen to bring six trial glasses near their measured densities. So fast a quench leaves more disorder than a real glass has, and the composition may really crystallise or unmix. VASP then calculated the cells in r²SCAN+rVV10 at one k-point, without spin. A cell counts as relaxed if no force is over 0.15 eV/Å. A learned potential proposes how the ions follow a strain or a field, and directions in which it slides are pinned. That can leave one cell's modulus a fifth too high. The moduli are Voigt's averages, an upper bound. Neighbours are counted within 0.4 Å of the sum of their covalent radii but not across four-membered rings, and their means are over the atoms. The mean bond length averages each kind of bond's median. The formation energy is from the elements' crystals and molecules, whose runs had their own cutoff and k-meshes, with no correction. The electrons' responses are plain r²SCAN's. The spectrum is of independent electrons on a finer mesh, with the empty bands raised by HSE06's shift. Tauc's line is fitted where α is 100,000 to 400,000 per cm. The index is at 1550 nm, from that spectrum alone. The index leaves out the defects' absorption, below the Tauc gap or under 0.25 eV in r²SCAN. A nearly gapless cell's index can be a fifth from the others'.", "check_against_measurements": {"summary": "Against measurements on chalcogenide films and glasses, this method's mean error, and its root-mean-square error in a change, were: density 3% low and 4% (32 cases, and 1 with no value); Young's modulus 14% low and 20% (32 cases); index 7% high and 11% (18 cases); dielectric constant κ 4% high and 24% (8 cases, and 2 with no value); Tauc gap 22% low and 29% (27 cases). Over amorphous materials of all sorts, they were 1% high and 2% for 50 bond lengths, and 1% high and 13% for 53 coordination numbers. Between like materials the Tauc gap did no better than predicting no change. There were too few cases to judge dielectric constant κ. No formation energy or thermal conductivity was compared.", "properties": {"density": {"bar": "met", "least_change_taken_as_resolved": "10%"}, "Young's modulus": {"bar": "missed, with an error in a change of 20%, against a bar of 13% and 44% for predicting no change", "least_change_taken_as_resolved": "22%"}, "refractive index": {"bar": "missed, with an error in a change of 11%, against a bar of 3.5% and 22% for predicting no change", "least_change_taken_as_resolved": "13%"}, "mean bond length": {"bar": "missed, with an error in a change of 2.7% among films, against a bar of 2% and 22% for predicting no change", "least_change_taken_as_resolved": "4%"}, "mean coordination number": {"bar": "missed, with an error in a change of 13% (15% among films), against a bar of 10% and 69% for predicting no change", "least_change_taken_as_resolved": "17%"}}, "failed": {"Tauc gap, between like materials": "an error in a change of 29%, against a bar of 9% and 24% for predicting no change"}}, "atoms_in_the_cell": {"As": 12, "Ge": 30, "Se": 12, "Te": 43}, "density_g_per_cm3": 5.157, "youngs_modulus_gpa": 23.885, "mean_coordination": 2.763, "mean_bond_length_angstrom": 2.587, "formation_energy_ev_per_atom": 0.027, "bulk_modulus_gpa": 18.723, "shear_modulus_gpa": 9.277, "failures": [], "structure_from_the_learned_potential": {"cubic_cell_side_angstrom": 14.53, "positions_angstrom": {"As": [[8.386, 11.883, 7.595], [14.106, 5.323, 12.079], [13.445, 13.262, 13.133], [9.091, 6.432, 10.589], [13.851, 2.837, 2.166], [1.403, 3.812, 11.387], [0.612, 1.623, 3.966], [8.473, 14.322, 7.179], [12.979, 6.291, 10.108], [13.935, 14.086, 4.426], [0.425, 5.208, 5.695], [11.034, 5.556, 6.587]], "Ge": [[11.771, 0.586, 3.885], [4.181, 11.874, 10.617], [0.453, 1.805, 0.165], [13.971, 6.804, 2.2], [14.087, 10.171, 0.484], [7.975, 6.14, 1.727], [5.411, 2.493, 9.489], [3.911, 3.692, 3.65], [3.269, 5.278, 10.572], [13.952, 9.762, 8.309], [7.884, 5.539, 5.582], [6.024, 8.83, 5.259], [6.053, 13.715, 10.919], [9.249, 12.618, 12.825], [13.946, 2.919, 5.693], [2.417, 11.093, 6.942], [14.315, 13.105, 2.195], [5.954, 8.604, 1.484], [5.548, 13.822, 5.33], [0.255, 7.636, 12.583], [6.103, 11.697, 0.241], [9.272, 6.537, 14.064], [1.769, 8.857, 10.928], [6.892, 6.002, 9.324], [10.799, 11.668, 7.11], [4.936, 3.965, 7.365], [2.282, 12.246, 9.102], [5.987, 2.774, 2.401], [7.39, 0.753, 0.084], [11.583, 7.307, 14.483]], "Se": [[3.057, 5.326, 8.212], [7.846, 11.986, 11.018], [12.663, 5.347, 0.746], [0.264, 10.398, 6.176], [12.485, 8.474, 12.608], [3.545, 7.308, 11.717], [9.421, 0.388, 13.445], [3.625, 1.948, 1.98], [11.865, 1.576, 1.727], [5.549, 4.528, 11.009], [1.375, 14.189, 0.75], [0.776, 11.008, 2.498]], "Te": [[12.141, 12.646, 0.771], [8.169, 8.161, 12.371], [5.363, 5.993, 5.192], [2.959, 12.935, 5.233], [3.778, 2.189, 5.779], [2.431, 0.188, 8.3], [8.646, 11.219, 0.416], [11.396, 9.49, 8.448], [7.214, 11.552, 5.271], [4.129, 9.414, 3.284], [5.952, 14.381, 7.946], [8.099, 3.994, 7.724], [3.882, 8.941, 7.345], [13.267, 1.363, 12.76], [9.657, 4.583, 12.374], [12.102, 8.924, 1.941], [2.697, 11.14, 12.69], [1.663, 5.379, 3.38], [12.877, 6.755, 5.17], [0.475, 7.362, 8.725], [8.188, 8.445, 3.029], [9.321, 7.626, 6.329], [3.384, 1.182, 10.747], [2.422, 3.32, 13.828], [1.286, 7.846, 0.443], [11.327, 2.586, 5.529], [9.913, 0.457, 9.257], [11.438, 11.173, 4.65], [6.782, 3.228, 14.417], [11.53, 12.268, 11.622], [4.944, 9.675, 13.639], [14.416, 2.37, 8.245], [5.432, 6.068, 1.063], [14.514, 11.594, 10.101], [5.333, 13.936, 13.631], [7.536, 1.689, 10.831], [8.965, 4.397, 3.421], [4.96, 12.043, 2.571], [5.501, 9.955, 9.389], [7.149, 0.308, 2.643], [12.055, 13.833, 7.716], [12.215, 4.124, 8.812], [9.893, 13.305, 3.804]]}}, "structure_relaxed_by_dft": {"cubic_cell_side_angstrom": 14.523, "positions_angstrom": {"As": [[8.335, 11.777, 7.511], [14.153, 5.326, 12.109], [13.611, 13.298, 13.079], [9.292, 6.048, 10.393], [13.862, 2.997, 2.088], [1.416, 3.822, 11.322], [0.522, 1.759, 3.939], [8.42, 14.235, 7.1], [12.932, 6.294, 10.186], [13.906, 14.173, 4.346], [0.038, 5.307, 5.887], [10.857, 5.544, 6.523]], "Ge": [[11.726, 0.591, 3.71], [4.253, 11.588, 10.715], [0.534, 1.916, 0.144], [13.735, 6.986, 2.173], [14.262, 10.29, 0.422], [8.112, 6.206, 1.651], [5.284, 2.284, 10.0], [3.477, 4.048, 4.12], [3.346, 5.28, 10.664], [13.888, 9.643, 8.349], [7.669, 5.394, 5.397], [6.212, 8.89, 5.047], [6.146, 13.56, 10.945], [9.374, 12.62, 12.828], [13.728, 2.954, 5.661], [2.292, 11.065, 6.885], [14.46, 13.203, 2.159], [6.218, 8.74, 1.332], [5.467, 13.776, 5.249], [0.37, 7.649, 12.582], [6.151, 11.694, 0.186], [9.274, 6.59, 13.901], [1.927, 8.837, 10.951], [6.948, 5.805, 9.377], [10.77, 11.564, 7.039], [4.795, 3.404, 7.831], [2.372, 12.041, 9.145], [6.268, 3.142, 2.58], [7.558, 0.836, 0.227], [11.53, 7.476, 14.274]], "Se": [[3.527, 5.4, 8.26], [8.011, 11.957, 11.001], [12.49, 5.504, 0.686], [0.088, 10.398, 6.199], [12.606, 8.55, 12.434], [3.521, 7.163, 12.037], [9.552, 0.375, 13.539], [3.76, 2.748, 2.187], [11.809, 1.819, 1.665], [5.559, 4.424, 11.21], [1.572, 14.364, 0.811], [0.868, 11.068, 2.496]], "Te": [[12.295, 12.787, 0.743], [8.204, 7.926, 11.918], [5.142, 5.997, 4.889], [2.873, 12.922, 5.177], [3.553, 2.163, 5.929], [2.351, 0.051, 8.475], [8.71, 11.064, 0.301], [11.314, 9.433, 8.509], [7.191, 11.499, 5.113], [4.281, 9.446, 3.14], [5.881, 14.288, 7.908], [7.467, 3.687, 7.491], [3.753, 8.892, 7.033], [13.419, 1.4, 12.683], [9.973, 4.526, 12.459], [12.046, 9.124, 1.729], [2.556, 10.926, 12.907], [1.414, 5.733, 3.692], [12.584, 6.87, 5.128], [0.478, 7.284, 8.79], [8.417, 8.422, 3.091], [9.004, 7.357, 6.665], [3.218, 0.944, 10.983], [2.398, 3.577, 13.785], [1.264, 7.887, 0.547], [11.17, 2.395, 5.525], [9.927, 0.361, 9.144], [11.435, 11.116, 4.573], [6.936, 3.276, 14.467], [11.642, 12.356, 11.606], [5.069, 9.735, 13.365], [14.247, 2.386, 8.228], [5.571, 6.203, 0.942], [0.086, 11.362, 10.203], [5.481, 14.034, 13.695], [7.549, 1.481, 10.963], [9.143, 4.444, 3.339], [4.785, 12.093, 2.388], [5.33, 9.674, 9.194], [7.322, 0.551, 2.761], [12.048, 13.724, 7.665], [12.132, 4.054, 8.985], [9.88, 13.251, 3.665]]}}, "run_times": ["melt and quench on a learned NEP in LAMMPS, and an anneal on PET-MAD-S 1.6, 6 runs (97 to 103 atoms): 847 to 1,373 s each on 4 vCPUs (AMD EPYC).", "r²SCAN+rVV10 relaxation in VASP, 6 runs (97 to 103 atoms): 713 to 1,306 s each on 16 vCPUs (AMD EPYC, Intel Xeon).", "r²SCAN response to a field in VASP, 2 runs (97 to 103 atoms): 3,116 to 3,178 s each on 16 vCPUs (AMD EPYC).", "r²SCAN+rVV10 force constants in VASP, 2 runs (97 to 103 atoms): 702 s each on 16 vCPUs (AMD EPYC, Intel Xeon).", "r²SCAN+rVV10 elastic constants in VASP, 6 runs (97 to 103 atoms): 858 to 1,418 s each on 16 vCPUs (AMD EPYC, Intel Xeon).", "HSE06 levels in VASP, 4 runs (97 to 103 atoms): 151 to 616 s each on 16 vCPUs (AMD EPYC).", "r²SCAN optical spectrum in VASP, 4 runs (97 to 103 atoms): 539 to 1,023 s each on 16 vCPUs (AMD EPYC, Intel Xeon).", "r²SCAN response to a field in VASP, with no result, 2 runs: 78 to 116 s each on 16 vCPUs (AMD EPYC)."]}